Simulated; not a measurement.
{"formula": "BaCeSn2Se6", "space_group": "Pmc2_1", "property": "a calculation that gave no result", "of": {"calculation": "relaxation and ground state"}, "method": {"name": "r²SCAN+rVV10", "program": "dft"}, "structure": {"cell": {"a": 4.191, "b": 20.749, "c": 12.406}, "sites": [["Ba", "2a", 0, 0.0779, 0], ["Ba", "2a", 0, 0.36, 0.4316], ["Ce", "2a", 0, 0.1191, 0.3638], ["Ce", "2a", 0, 0.4186, 0.0558], ["Sn", "2a", 0, 0.2595, 0.7948], ["Sn", "2b", 0.5, 0.093, 0.6754], ["Sn", "2b", 0.5, 0.2472, 0.1832], ["Sn", "2b", 0.5, 0.4248, 0.7237], ["Se", "2a", 0, 0.0169, 0.7437], ["Se", "2a", 0, 0.1695, 0.6023], ["Se", "2a", 0, 0.2585, 0.0598], ["Se", "2a", 0, 0.4916, 0.7805], ["Se", "2b", 0.5, 0.0393, 0.4777], ["Se", "2b", 0.5, 0.1183, 0.1817], ["Se", "2b", 0.5, 0.162, 0.8581], ["Se", "2b", 0.5, 0.2314, 0.3877], ["Se", "2b", 0.5, 0.314, 0.6338], ["Se", "2b", 0.5, 0.3563, 0.9089], ["Se", "2b", 0.5, 0.3749, 0.2213], ["Se", "2b", 0.5, 0.4752, 0.5246]], "relaxed_in": null, "starting_structure": "a measured one from the Crystallography Open Database"}, "notes_on_the_results": {"notes": ["It was stopped before it finished."]}, "run_times": {"relaxation_and_ground_state": ["The learned potential PET-MAD, first guess at the structure, which DFT may not use (40 atoms): 14 s on 4 vCPUs (AMD EPYC).", "r²SCAN+rVV10 single point, 18 runs (spin-polarised): from 8.5 min (40 atoms, 48 k-points, light settings) to 2.1 h (80 atoms, 30 k-points, light settings) on 16 vCPUs, summing to 13 h.", "r²SCAN+rVV10 single point, 8 runs (spin-polarised): from 23 min (40 atoms, 40 k-points, light settings) to 3.5 h (80 atoms, 20 k-points, light settings) on 32 vCPUs, summing to 11 h.", "r²SCAN+rVV10 relaxation, with its SCF unconverged, 2 runs (40 atoms, spin-polarised): 57 min (96 k-points) and 1.7 h (42 k-points, 1 step) on 16 vCPUs.", "r²SCAN+rVV10 relaxation, 2 runs (40 atoms, spin-polarised): 43 min (16 k-points, 8 steps) and 88 min (40 k-points, 7 steps) on 16 vCPUs.", "r²SCAN+rVV10 relaxation, unfinished (40 atoms, 42 k-points, spin-polarised): 5.0 h on 32 vCPUs (Intel Xeon).", "r²SCAN+rVV10 single point, with its SCF unconverged, 8 runs (spin-polarised): from 21 min (40 atoms, 40 k-points, light settings) to 2.9 h (80 atoms, 30 k-points, light settings) on 16 vCPUs, summing to 10 h.", "r²SCAN+rVV10 single point (40 atoms, 40 k-points, light settings): 72 s on 16 vCPUs (Intel Xeon).", "Together these used 959 vCPU-hours."]}}